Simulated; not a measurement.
{"formula": "BaMgAgGe2", "space_group": "I-4m2", "property": "orbital make-up of the electronic states", "method": {"name": "r²SCAN, with Löwdin's projections of the states", "program": "our DFT code", "known_error": "In our tests on 61 crystals, our DFT code and VASP agreed within 0.05 eV on a centre and 1 point on a share nine times in ten, but another choice of orbitals often changes a share by 10 to 60% of itself, and typically moves a centre by 0.1 eV, or by 0.3 for an early metal's d and 0.7 for a metal's p."}, "notes": ["Our DFT code projects the states on free atoms' orbitals, made orthogonal by Löwdin's method, and our own script averages over energy, so counts and shares are approximate.", "A shell's centre is the mean energy of the middle 80% of its filled states, over all its element's atoms, and its marks are the means around their 10% and 90% points. Its count includes its share of the bonds, so a formally empty shell has one too.", "Energies are from the Fermi level, and states are counted down to −12 eV, or −17 for Ba 5p, Ge 4s and Ge 4p. A shell may have gaps between its marks, so its centre is a mean and needn't be a level. Weight in a distant band can pull a mark far out, and the centre too.", "Densities of states are of both spins, and are converged to about 5%, except beside narrow peaks and in dips. Those at the Fermi level are averaged over about 0.1 eV, so beside a steep edge they take in its tail.", "The rest of the states lies in shells that aren't named, such as most elements' outer s, or in no orbital, as between the atoms. Most metals' empty p shells aren't projected on, so their neighbours' counts and shares take in part of that weight.", "The empty d shell of Ba is projected on for the shares, and not for the counts.", "The d shell of Ba is wide enough to take in part of the neighbours' states, so its weight at the Fermi level can be too high.", "These states are calculated without spin–orbit coupling, which would split Ba 5p."], "structure": {"cell": {"a": 4.586, "c": 11.243}, "sites": [["Ba", "2a", 0, 0, 0], ["Mg", "2c", 0, 0.5, 0.25], ["Ag", "2d", 0, 0.5, 0.75], ["Ge", "4e", 0, 0, 0.3865]], "relaxed_in": "r²SCAN", "starting_structure": "a calculated one from the Open Quantum Materials Database"}, "values": {"filled_shells": {"Ba 5p": {"electrons_per_atom": 6.0, "centre_eV": -13.47, "lower_mark_eV": -13.6, "upper_mark_eV": -12.6}, "Ag 4d": {"electrons_per_atom": 9.8, "centre_eV": -4.89, "lower_mark_eV": -5.2, "upper_mark_eV": -4.0}, "Ge 4s": {"electrons_per_atom": 1.6, "centre_eV": -8.36, "lower_mark_eV": -9.7, "upper_mark_eV": -3.9}, "Ge 4p": {"electrons_per_atom": 3.7, "centre_eV": -2.24, "lower_mark_eV": -5.8, "upper_mark_eV": -0.6}}, "states_at_the_fermi_level_per_eV_per_atom": 0.26, "mean_states_per_eV_per_atom_in_ranges_from_the_fermi_level": {"−1.5 to 0 eV": 0.48, "−0.3 to 0 eV": 0.3, "0 to 0.3 eV": 0.25, "0 to 1.5 eV": 0.29}, "shares_at_the_fermi_level_percent": {"Ge 4p": 64, "Ba 5d": 18, "Ag 4d": 5, "Ge 4s": 3, "the rest": 10}, "states_at_the_fermi_level_per_eV_per_atom_of_its_element": {"Ba 5d": 0.24, "Ag 4d": 0.064, "Ge 4s": 0.02, "Ge 4p": 0.42}}, "ground_state": {"method": "r²SCAN", "program": "our DFT code", "energy_above_hull_meV_per_atom": 0, "magnetic_order": "none"}, "repeats": [{"of": "the analysis of the shells", "report": ["Our own script projected VASP's r²SCAN states of our DFT code's structure on free atoms' orbitals, made orthogonal by Löwdin's method, so counts and shares are approximate.", "Filled states per atom, of the shells that this analysis covers, with their centre, and in brackets their mean energies around the 10% and the 90% mark: Ba 5p, 6.0 electrons at −13.46 eV (−13.63 to −12.65); Ag 4d, 9.8 electrons at −4.88 eV (−5.22 to −3.96); Ge 4s, 1.6 electrons at −8.35 eV (−9.70 to −3.83); Ge 4p, 3.7 electrons at −2.25 eV (−5.86 to −0.60).", "Energies are from the Fermi level, and states are counted down to −12 eV, or −17 for Ba 5p, Ge 4s and Ge 4p. A shell may have gaps between its marks, and a little weight in a distant band can pull either one far out."]}, {"of": "the analysis of the Fermi level", "report": ["Our own script projected VASP's r²SCAN states of our DFT code's structure on free atoms' orbitals, made orthogonal by Löwdin's method, so counts and shares are approximate.", "States at the Fermi level, per eV and per atom of each element: Ba 5d 0.239, Ag 4d 0.064, Ge 4s 0.021 and Ge 4p 0.416. So the states there are 18% Ba 5d, 5% Ag 4d, 3% Ge 4s, 64% Ge 4p and 9% in other orbitals. The d shell of Ba is wide enough to take in part of its neighbours' states, so its share can be too high.", "All the states, of both spins, per eV and atom: 0.260 at the Fermi level. Below it they average 0.296 over 0.3 eV and 0.482 over 1.5 eV, and above it 0.249 and 0.286.", "Within 1.5 eV of the Fermi level, and averaged over about 0.1 eV, that density is highest (0.80) at the lower end of that range. It is lowest (0.15) at +0.70 eV."]}], "notes_on_the_results": {"notes": ["Within 1.5 eV of the Fermi level the density of states, per eV and atom and averaged over about 0.1 eV, is highest (0.80) at the lower end of that range. Within 1.5 eV of the Fermi level it is lowest (0.15) at +0.70 eV."]}, "run_times": {"this_property": ["Our DFT code, r²SCAN single point with density of states, 2 runs (5 atoms, 9×9×9 k-mesh, 16×16×16 k-mesh for the density of states): 21 s each on 16 vCPUs (AMD EPYC).", "Of these, the runs added for the analysis of the shells (methods run: r²SCAN) used 5.6 vCPU-minutes.", "Of these, the runs added for the analysis of the Fermi level (methods run: r²SCAN) used 5.6 vCPU-minutes.", "A calculation may also rest on runs that weren't added for it."]}}